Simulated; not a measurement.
{"formula": "ZnBeTe2", "space_group": "Cm", "property": "refractive index and optical absorption", "method": {"name": "r²SCAN+rVV10 by independent particles, moved to HSE06's gap, without excitons, local fields, phonons or spin–orbit coupling", "program": "dft", "known_error": "In our tests on 54 crystals with direct gaps over 1.2 eV, it missed the refractive index measured below the gap by 3% on average, while Abbe numbers were about a quarter too high, and absorption near the edge was often only half the measured."}, "notes": ["If p, d or f levels of Te form a band edge, spin–orbit coupling mixes them, which can brighten a weak or forbidden transition, though not one that parity forbids, and can shrink the spread between polarisations.", "The onsets share the error of HSE06's gap. In our tests on 150 semiconductors to which it gave 1 to 4 eV, HSE06 missed the measured gap by 0.3 eV on average, and was up to about 1 eV too narrow in ionic ones.", "Coordinates of k are in the reciprocal axes of the conventional cell.", "The remaining notes are on the crystal's structure and ground state.", "The gap in r²SCAN+rVV10 is typically 20 to 30% too narrow, by our tests.", "With spin–orbit coupling a gap in r²SCAN+rVV10 is usually too narrow, so it needn't be nearer the real one than the gap without."], "caution": "Some of these results are doubtful; see the notes after them.", "values": {"refractive_index_at_long_wavelengths": 2.68, "electronic_permittivity": 7.16, "refractive_index_at_589_nm": 2.87, "refractive_index_at_589_nm_by_polarisation": {"perpendicular to the bc plane": 2.86, "along b": 2.86, "along c": 2.89}, "birefringence_at_long_wavelengths": 0.024, "birefringence_at_589_nm": 0.03, "abbe_number": 12, "onset_of_direct_absorption_at_1_per_μm_eV": 3.31, "onset_above_band_gap_eV": 0.57, "onset_of_direct_absorption_at_10_per_μm_eV": 3.73, "direct_absorption_at_589_nm_per_μm": 0, "efficiency_of_an_ideal_solar_cell_0.5_μm_thick_by_direct_absorption_percent": 2.2}, "structure": {"cell": {"a": 13.708, "b": 4.135, "c": 7.194, "beta": 99.76}, "sites": [["Zn", "2a", 0, 0, 0], ["Zn", "2a", 0.2452, 0, 0.7389], ["Be", "2a", 0.4945, 0, 0.4875], ["Be", "2a", 0.7491, 0, 0.249], ["Te", "2a", 0.1941, 0, 0.074], ["Te", "2a", 0.439, 0, 0.7916], ["Te", "2a", 0.6757, 0, 0.5368], ["Te", "2a", 0.9306, 0, 0.3193]], "relaxed_in": "r²SCAN+rVV10", "starting_structure": "a calculated one from the Alexandria database"}, "ground_state": {"method": "r²SCAN+rVV10", "program": "dft", "energy_above_hull_meV_per_atom": 12, "magnetic_order": "none"}, "notes_on_the_results": {"notes": ["Every transition is moved up by 0.44 eV, which makes the least direct gap 2.99 eV, as in HSE06. The band gap in HSE06 is 2.75 eV, and without phonons nothing is absorbed between the two.", "The transition across r²SCAN+rVV10's least direct gap, at a point near k = (0.74, 0, −0.18), is weak: its Kane energy 2|p|²/m is 0.20 eV, as a mean over polarisations. The first transition at that point whose mean Kane energy is 1 eV or more lies 1.46 eV higher.", "Direct absorption that is under 1 per μm, but can still matter in a thick piece, begins at the least direct gap of 2.99 eV.", "Some polarisation reaches 1 per μm at 3.23 eV, and at 3.38 eV all of them do, a spread of 0.14 eV. The first polarisation lies along b and the last at 46° from a, 90° apart.", "Up to 10 eV, the mean ε₂, smoothed, has a peak of 21 at 5.5 eV.", "Sunlight (AM1.5G) offers 3.5 mA/cm² above the band gap of 2.75 eV, of which a film 500 nm thick on a mirror, with no reflection at its front, absorbs 1.0 by direct transitions. With only the radiative loss of a perfect absorber with that gap, a film's efficiency would be 2.2%.", "Spin–orbit coupling, which is left out, narrows the least direct gap by 0.21 eV, and may move the onsets by as much."]}, "run_times": {"this_property": ["HSE06 single point with band energies (8 atoms, 64 k-points, bands at 5 k-points): 45 s on 16 vCPUs (AMD EPYC).", "r²SCAN+rVV10 single point with independent-particle optics, 2 runs (8 atoms, 80 k-points): 37 s (1 k-point for the optics, 17 empty bands) and 7.4 min (38 empty bands) on 4 vCPUs (AMD EPYC).", "Together these used 44 vCPU-minutes."]}}